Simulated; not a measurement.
{"formula": "Mg2Ni3Ir", "space_group": "R-3m", "property": "plasma frequency and Fermi velocity", "method": {"name": "r²SCAN", "program": "The DFT code and BoltzTraP2 26.3.1", "known_error": "In our tests on 28 metals, its plasma frequencies missed the measured ones by 13% in the median and were mostly too high, most of all in the magnets Fe and FeSn, at 1.7 and 2.6 times the measured."}, "notes": ["BoltzTraP2 interpolated the bands from 670 irreducible k-points. The sums over the Fermi surface are at 300 K, without spin–orbit coupling. The plasma frequency is Drude's, unscreened. All electrons are taken to have one mean free path λ, which isn't calculated. Correlations that make electrons heavier are left out.", "These are the figures of the magnetic order that is given, and can change much with that order."], "caution": "The crystal's structure or ground state is in some doubt; see the notes after the results.", "values": {"plasma_frequency_eV": 4.07, "rms_fermi_velocity_1e5_m_per_s": 3.38, "resistivity_times_mean_free_path_1e-16_ohm_m2": 11.1, "lowest_plasma_frequency_eV": 3.78, "highest_plasma_frequency_eV": 4.59, "resistivity_times_mean_free_path_along_best_axis_1e-16_ohm_m2": 9.18, "resistivity_times_mean_free_path_along_worst_axis_1e-16_ohm_m2": 12.4, "spin_polarisation_of_current_percent": 6}, "structure": {"cell": {"a": 4.786, "c": 12.346}, "sites": [["Mg", "6c", 0, 0, 0.3758], ["Ni", "9d", 0.5, 0, 0.5], ["Ir", "3a", 0, 0, 0]], "relaxed_in": "r²SCAN", "starting_structure": "a calculated one from the Alexandria database"}, "ground_state": {"method": "r²SCAN", "program": "dft", "energy_above_hull_meV_per_atom": 32, "magnetic_order": "ferromagnetic", "kind_of_order_is_decided_in_this_method": false}, "notes_on_the_results": {"notes": ["The plasma frequency is 3.78 eV in the ab plane and 4.59 along c, with a root mean square of 4.07.", "The resistivity times λ is 12.4 × 10⁻¹⁶ Ω m² in the ab plane and 9.18 along c, with a harmonic mean of 11.1.", "The mean plasma frequency is 2.96 eV for the majority spin and 2.79 eV for the minority spin, which add in squares. In these sums the two spins have 0.42 and 0.34 states per eV and atom, with root-mean-square velocities of 3.30 and 3.46 × 10⁵ m/s. With one relaxation time, the current's spin polarisation is 6%, in favour of the majority spin.", "The remaining notes are on the crystal's structure and ground state.", "The crystal lies 32 meV per atom above another structure of this formula, one built by analogy with a form of Mg₂IrAl₃, in space group P6_3/mmc.", "The magnetic order is undecided, since the lowest states are too close to rank with confidence. DFT often gives a metal weak moments that the real one lacks, so this one's may not be real."]}, "run_times": {"this_property": ["r²SCAN single point with band energies, 5 runs (6 atoms, 11×11×11 k-mesh, spin-polarised): from 10 s (bands at 111 k-points) to 18 s (bands at 320 k-points) on 16 vCPUs (AMD EPYC), summing to 68 s.", "BoltzTraP2, band interpolation and Boltzmann transport, 3 runs (6 atoms, 12 bands): from 9 s (111 irreducible k-points) to 11 s (670 irreducible k-points) on 4 vCPUs (Intel Xeon), summing to 30 s.", "Together these used 20 vCPU-minutes."]}}